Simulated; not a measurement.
{"formula": "ZrSe3", "space_group": "P2_1/m", "property": "point defect", "of": {"defect": "O on Se's site", "site": ["Se", "2e", 0.737, 0.25, 0.4456]}, "method": {"name": "r²SCAN+rVV10 supercell at one k-point, searched from several starting structures in PBEsol, corrected for its size, and set against HSE06's band edges", "program": "VASP 6.6.1, with our DFT code for the band edges and the permittivity, and pydefect 0.10.1 for the correction", "known_error": "This sort of defect wasn't checked systematically, but donors' levels deeper than 0.1 eV were 0.4 eV from measured ones on average, and anion vacancies' 0.6 eV; formation energies were 0.5 eV off for Schottky and Frenkel pairs, nearly all in halides, and a like calculation of neutral oxygen vacancies was 0.8 eV off."}, "notes": ["Charges from +2 to −4 were calculated, in a supercell of 48 atoms whose images lie 10.3 Å apart. There, at one mean-value k-point, away from Γ, VASP relaxed 26 defect structures with PBEsol, and then, with r²SCAN+rVV10, the best at each charge that the defect held. A relaxation stops, often at its first step in the second functional, once it is predicted to gain under 4 meV more in the first or 8 meV in the second, and that gain is counted. One that runs out of steps may have up to 50 meV left. The size correction (after Kumagai and Oba) uses a static permittivity of 6.9 to 17.4 by axis. Of three sites it is on the one that is lowest at a charge of 0, by 0.27 and 0.28 eV in PBEsol. Its other charges were started only there, and on another site its levels may differ.", "O₂ is taken as no richer than at 1000 K and 1 bar, and all else is at 0 K.", "An electron that might trap itself beside it wasn't sought. Only the nearest neighbours are listed, so longer bonds may be left out."], "caution": "Some of these results are doubtful; see the notes after them.", "values": {"host_band_gap_eV": 1.04, "stable_charges": [0], "transition_levels": [], "formation_energy_with_fermi_level_at_valence_band_top_eV": {"0": 1.7, "-1": 2.93, "-2": 4.4}, "formation_energy_with_fermi_level_in_mid_gap_eV": 1.7, "growth_for_these_energies": {"favours_the_defect": "most", "chemical_potentials_from_elements_at_0_K_eV": {"O": -3.22, "Se": 0.0}, "in_equilibrium_with": ["elemental Se", "solid ZrO₂ from the Materials Project"]}}, "structure": {"cell": {"a": 5.438, "b": 3.762, "c": 9.494, "beta": 97.56}, "sites": [["Zr", "2e", 0.2144, 0.25, 0.3435], ["Se", "2e", 0.0446, 0.25, 0.8267], ["Se", "2e", 0.6141, 0.25, 0.8326], ["Se", "2e", 0.737, 0.25, 0.4456]], "relaxed_in": "r²SCAN+rVV10", "starting_structure": "a measured one from the Crystallography Open Database"}, "ground_state": {"method": "r²SCAN+rVV10", "program": "our DFT code", "energy_above_hull_meV_per_atom": 0, "magnetic_order": "none"}, "notes_on_the_results": {"notes": ["Aligned by the mean electrostatic potential, HSE06's valence-band top lies 0.21 eV below r²SCAN+rVV10's, and its conduction-band bottom 0.22 eV above r²SCAN+rVV10's, whose gap is 0.61 eV with the supercell's settings. Unless it is said below, a deep level stays put while those edges move, so its depth changes by that edge's shift.", "The defect is neutral at every Fermi level, with no level in the gap. No negative state was found to be stable in the gap (though the crossing (0/−1) lies only 0.18 eV inside the conduction band).", "At a charge of 0, it has 3 Zr at 2.11 to 2.45 Å, where Se had 4 Zr at 2.73 to 2.89 Å, and lies 0.8 Å off the site.", "At a charge of −2 it or the atoms near it can rearrange, but the best such structure that was found misses being stable by 0.62 eV where it comes nearest: it has 2 Zr at 2.01 Å, where Se had 4 Zr at 2.73 to 2.89 Å, and lies 0.8 Å off the site.", "With the Fermi level at the valence-band top, the formation energy is 3.49 eV at a charge of +2 and 6.17 eV at −3. By these runs those charges are never stable, and in a larger cell the defect may not keep them.", "The remaining notes are on the crystal's structure and ground state.", "At its size, the gap in r²SCAN+rVV10 is typically 20 to 40% too narrow, by our tests, and can be under half the real one."]}, "run_times": {"this_property": ["Our DFT code, r²SCAN single point, 2 runs (8 atoms): 15 s (48 k-points) and 20 s (210 k-points) on 4 vCPUs (Intel Xeon).", "Our DFT code, r²SCAN single point with band energies (8 atoms, 120 k-points, bands at 191 k-points): 21 s on 16 vCPUs (Intel Xeon).", "Our DFT code, r²SCAN single point with band energies, 4 runs (8 atoms, 120 k-points): from 7 s (bands at 4 k-points) to 17 s (bands at 29 k-points) on 4 vCPUs, summing to 49 s.", "Our DFT code, HSE06 single point with band energies (8 atoms, 80 k-points, bands at 4 k-points): 56 s on 16 vCPUs (AMD EPYC).", "Our DFT code, r²SCAN DFPT Γ-point phonons, permittivity and Born charges with their ground state (8 atoms, 120 k-points, 480-point k-mesh for the density and further k-points of its own for the field's response): 7.6 min on 16 vCPUs (Intel Xeon).", "pydefect, finite-size charge corrections, 26 runs: 2 to 4 s each on 4 vCPUs, summing to 77 s.", "Its runs, timed or not, include those on the perfect crystal, and any on an element, but not those behind its hull of competing phases."]}}